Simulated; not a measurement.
{"formula": "NaZr2VF11", "space_group": "C2/m", "property": "lattice thermal conductivity", "of": {"temperature_K": 300}, "method": {"name": "harmonic phonons by finite displacements in r²SCAN+U", "program": "Our DFT code for the forces and phonopy 4.13 for the interpolation, with our own scripts for the force constants and sums", "known_error": "In our tests of r²SCAN, 11 of 136 crystals with a measured structure had an imaginary mode, and in 7 crystals whose lowest mode was at 20i to 73i cm⁻¹, VASP's lay within 9 cm⁻¹ of it."}, "notes": ["Wavevectors q are in the reciprocal axes of the conventional cell.", "The remaining notes are on the crystal's structure and ground state.", "In our tests on five chlorides and bromides, the gap in r²SCAN with a U was up to 1.5 eV too narrow. We have tested no fluoride, whose gap may be several eV too narrow.", "r²SCAN+U can choose the wrong magnetic order, or give one to a crystal that really has none."], "structure": {"cell": {"a": 9.19, "b": 6.764, "c": 7.808, "beta": 116.34}, "sites": [["Na", "2a", 0, 0, 0], ["Zr", "4i", 0.4966, 0, 0.7662], ["V", "2c", 0, 0, 0.5], ["F", "2d", 0, 0.5, 0.5], ["F", "4g", 0, 0.329, 0], ["F", "4i", 0.2511, 0, 0.6479], ["F", "4i", 0.2658, 0, 0.1068], ["F", "8j", 0.0125, 0.2064, 0.3077]], "relaxed_in": "r²SCAN+U (U = 1 eV on V)", "starting_structure": "a calculated one from the Materials Project"}, "values": {"conductivity_W_per_m_K": null}, "ground_state": {"method": "r²SCAN+U", "program": "our DFT code", "energy_above_hull_meV_per_atom": 0, "magnetic_order": "antiferromagnetic"}, "notes_on_the_results": {"notes": ["No conductivity was calculated, since the Boltzmann equation needs every phonon to be real.", "There are imaginary modes at 6 of the 6 wavevectors that were calculated. The lowest calculated mode is 59i cm⁻¹ at q = (1/2, 1/2, 1/2). It has 90% of its kinetic energy on Na, and moves the atoms mostly along c. Na moves furthest. So the crystal would distort at 0 K, unless zero-point motion prevents it. Heat can make such a structure stable, which harmonic phonons can't show."]}, "run_times": {"this_property": ["Our DFT code, r²SCAN+U single point, 128 runs (spin-polarised): from 23 s (30 atoms, 64 k-points) to 2.8 min (60 atoms, 32 k-points) on 16 vCPUs, summing to 2.8 h.", "Our DFT code, PBEsol+U single point (30 atoms, 30 k-points, spin-polarised): 31 s on 4 vCPUs (AMD EPYC).", "Our DFT code, PBEsol+U single point (30 atoms, 100 k-points, spin-polarised): 26 s on 16 vCPUs (AMD EPYC).", "Our DFT code, PBEsol+U relaxation (30 atoms, 30 k-points, spin-polarised, 5 steps): 23 s on 16 vCPUs (AMD EPYC).", "Our DFT code, PBEsol+U single point with band energies, 2 runs (30 atoms, 100 k-points, spin-polarised): 41 s (bands at 64 k-points) and 53 s (bands at 61 k-points) on 16 vCPUs (AMD EPYC).", "Our DFT code, PBEsol+U DFPT permittivity and Born charges with their ground state (30 atoms, 36 k-points, further k-points of its own for the field's response, spin-polarised): 80 s on 16 vCPUs (AMD EPYC).", "phonopy, phonon spectrum and thermal properties from given force constants (15 atoms): 5 s on 4 vCPUs (AMD EPYC).", "phonopy, phonon density of states from given force constants (15 atoms): 3 s on 4 vCPUs (AMD EPYC).", "Together these used 46 vCPU-hours."]}}